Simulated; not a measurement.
{"step": "CH3C(C)C(C)CH2* → CH2C(C)C(C)CH2* + H*", "covered_by": "O*, 4 in the cell, or 3.9 a nm²", "face": "Ru(0001)", "about": "Part of a network of reactions for the thermal atomic layer deposition of Ru on itself. The slab was cut from the crystal at rev-vdW-DF2's lattice (a = 2.711, c = 4.276 Å), and is 6.4 Å thick, with its lowest 50% of atoms held. In rev-vdW-DF2's tests of this slab with Cl, CO and an adatom, a finer k-mesh than the energies' moved an energy of adsorption by up to 0.01 eV (0.5%), a wider cell (where the site was the same) by 0.01 eV (0.6%), and more held layers by 0.07 eV (3.3%), where the percentages are of those energies' mean size.", "method": "Plane-wave PAW DFT in our DFT code. rev-vdW-DF2 made the structures and vibrations, from starts that learned potentials proposed, and r²SCAN+rVV10, optB88-vdW and RPBE are single points on those structures. optB88-vdW is close kin to rev-vdW-DF2, so their agreement shows little. RPBE has no dispersion, so it binds large fragments too weakly, to the slab and to each other. A star marks what is adsorbed. Energies are electronic, with no zero-point energy unless they say so. PET-MAD ran with D3 dispersion. The slab is Ru64, with its lowest 32 atoms held, in a cell of 1.02 nm² by 25 Å, with a dipole correction. Its k-mesh is 2×2 shifted for structures and 3×3 shifted for energies, which are extrapolated from a Gaussian smearing of 0.2 eV. Each energy had a search for lower electronic states. rev-vdW-DF2's also tested for a magnet, and the other methods have spin only where it found one. In a bond or a structure the slab's atoms are marked (s) and the layer's (l), and z is from the slab's highest atom under the layer alone. Atoms count as bonded within 1.22 times the sum of their covalent radii plus 0.1 Å, and hollows of different stacking aren't told apart. Wavenumbers are with the slab held still, so by the reduced mass the stretch of a bond to one of its atoms is too low, by up to about half where that atom is much the lighter. The layer is held still too, so the stretch of a heavy atom's bond to one of its light atoms can be several times too low. The layer's copies are spectators, and whatever the equation names is added to them. Every structure has that same count, which stay whole on the slab but are arranged anew, and its energy is taken against the layer alone, as its own search arranged it, which needn't be the lowest way. What is added can squeeze the spectators into the rest of a small cell, which can cost more than on a wide face at this coverage. Only a metal atom that is added, bare or in a complex, may bond to spectators, and not if one of its ligands is their like. Any other bond to one counts as another species, and so as another step. Whether such a layer would form, or last at a process's temperature, isn't tested here. Each reactant and product is at its lowest found, in a cell of its own with the whole layer.", "the_layer_alone_in_rev-vdW-DF2": {"copies_by_their_bonds": {"O to 3 Ru": 4}}, "search": "The learned potential PET-MAD began 18 scans and 40 guesses with the bonds half made, tried tops in 64 further arrangements of the spectators, and refined the lowest. DFT tried 3 of its lowest paths, and a lower one may exist. Moves between sites, of the spectators too, are taken to be faster than the step.", "known_errors": ["Against 15 barriers of small molecules on Ru, Rh, Ir and NiAl, derived from measurements (three are those of functionals that match molecular beams, one of them RPBE), the mean absolute error was 0.41 eV (46% of the mean size) in rev-vdW-DF2, 0.50 (55%) in r²SCAN+rVV10, 0.35 (39%) in optB88-vdW and 0.16 (18%) in RPBE. On average rev-vdW-DF2 put the 7 from the gas 0.56 eV (77%) too low, the 5 splittings on the surface 0.29 eV (31%) too low and the 3 recombinations 0.28 eV (22%) too high. In rev-vdW-DF2, 29 differences between them of over 0.2 eV (0.87 on average) were 58% off, and 86% had the right sign. So rev-vdW-DF2 missed our pass mark (0.2 eV and 25%, with differences under 50% off and 85% right in sign). RPBE met it. Trends between faces are barely tested. No measured case had a halogen, a precursor or a large ligand, or was on Mo or a silicide.", "That check is of clean faces. Among spectators only two values were checked, water's binding among O on Ru and CO's barrier to burning among O on Rh (with 0.44 of a layer, against the measured 0.5), and the mean absolute error was 0.18 eV (20% of the mean size) in rev-vdW-DF2, 0.33 (37%) in r²SCAN+rVV10, 0.18 (21%) in optB88-vdW and 0.27 (30%) in RPBE. These are too few for a pass.", "A lower arrangement may exist. A fragment that is no step's reactant has seldom had such a start.", "Of 161 random states and tops on covered faces, a search twice as long from another seed found one lower by over 0.1 eV for 29 (18%), by 1.12 eV at most, and only a higher one for 25. It found one for 1 of the 2 that had none.", "In 14 random cases with no spin in the narrower cells, VASP's r²SCAN+rVV10 gave the saddles' heights over their two ends within 0.008 eV of this program's on average (1.0% of their mean size), and 0.04 eV at worst."], "outcome": "The top is a saddle that was converged on DFT's forces, with a negative curvature along its mode. DFT relaxations from its two sides gave the structures before and after it. Those could stop at 0.05 eV/Å, so either may be a shelf and no true minimum.", "top_above_the_reactants_eV": {"covered": {"rev-vdW-DF2": 1.0, "r²SCAN+rVV10": 0.94, "optB88-vdW": 1.11, "RPBE": 1.23, "range": "0.29 eV, 27% of their mean size (0.17 eV without RPBE)"}, "clean": {"rev-vdW-DF2": 0.9, "r²SCAN+rVV10": 0.86, "optB88-vdW": 1.0, "RPBE": 1.12}}, "top_above_the_products_eV": {"covered": {"rev-vdW-DF2": 0.74, "r²SCAN+rVV10": 0.78, "optB88-vdW": 0.75, "RPBE": 0.68, "range": "0.10 eV, 14% of their mean size (0.04 eV without RPBE)"}, "clean": {"rev-vdW-DF2": 0.92, "r²SCAN+rVV10": 0.99, "optB88-vdW": 0.92, "RPBE": 0.88}}, "reaction_energy_eV": {"covered": {"rev-vdW-DF2": 0.26, "r²SCAN+rVV10": 0.16, "optB88-vdW": 0.36, "RPBE": 0.56, "range": "0.40 eV, 119% of their mean size (0.20 eV without RPBE)", "signs": "agree"}, "clean": {"rev-vdW-DF2": -0.02, "r²SCAN+rVV10": -0.12, "optB88-vdW": 0.08, "RPBE": 0.23}}, "rise_of_the_top_from_the_clean_face_eV": {"rev-vdW-DF2": 0.99, "r²SCAN+rVV10": 1.13, "optB88-vdW": 1.01, "RPBE": 1.09, "range": "0.14 eV, 13% of their mean size (0.14 eV without RPBE)", "signs": "agree"}, "rates": {"about": "By transition-state theory, at kT/h over the highest in free energy of the top and the two sides, with no tunnelling, diffusion or count of equivalent paths. Where two fragments meet, a constant is per site, and is to be multiplied by both coverages. The adsorbate's atoms vibrate harmonically on a rigid slab, with imaginary modes and those under 50 cm⁻¹ raised to that, which understates the entropy of what is loosely bound. They leave out the layer's own vibrations and the entropy of its arrangements.", "°C": [200, 300, 400], "forward": {"rev-vdW-DF2_zero_point_change_to_the_top_eV": -0.15, "rev-vdW-DF2_prefactor_over_the_top_at_300_°C_per_s": "2.4e+12", "log10_rate_constant_per_s": {"rev-vdW-DF2": [3.3, 4.9, 6.1], "r²SCAN+rVV10": [4.0, 5.5, 6.5], "optB88-vdW": [2.1, 3.9, 5.2], "RPBE": [0.9, 2.9, 4.4], "range": [3.1, 2.6, 2.1], "range_without_RPBE": [1.9, 1.6, 1.3]}}, "backward": {"rev-vdW-DF2_zero_point_change_to_the_top_eV": -0.03, "rev-vdW-DF2_prefactor_over_the_top_at_300_°C_per_s": "9.8e+12", "log10_rate_constant_per_s": {"rev-vdW-DF2": [5.3, 6.7, 7.7], "r²SCAN+rVV10": [4.9, 6.4, 7.4], "optB88-vdW": [5.2, 6.6, 7.6], "RPBE": [6.0, 7.3, 8.2], "range": [1.1, 0.9, 0.8], "range_without_RPBE": [0.4, 0.3, 0.3]}}}, "in_rev-vdW-DF2": {"apart": {"CH3C(C)C(C)CH2*": "C to 3 Ru (×2); C to 1 Ru (×3)", "CH2C(C)C(C)CH2*": "C to 3 Ru (×2); C to 1 Ru (×4)", "H*": "H to 3 Ru"}, "along_the_path": {"before": {"eV_against_the_top_on_the_structures_mesh": -1.06, "parting_C8–H11_Å": 1.1, "bonded": "C to 3 Ru (×2); C to 1 Ru (×3)"}, "top": {"eV_against_the_top_on_the_structures_mesh": 0.0, "parting_C8–H11_Å": 1.48, "bonded": "C to 3 Ru (×2); C to 1 Ru (×4); H to 1 Ru"}, "after": {"eV_against_the_top_on_the_structures_mesh": -0.61, "parting_C8–H11_Å": 3.08, "bonded": "C to 3 Ru (×2); C to 1 Ru (×4); H to 3 Ru"}}, "at_the_top": {"bonds_to_the_slab_Å": {"C1–Ru(s)": [1.97, 2.02, 2.14], "C2–Ru(s)": [2.2], "C3–Ru(s)": [2.28], "C6–Ru(s)": [2.18], "C7–Ru(s)": [1.95, 1.98, 2.17], "C8–Ru(s)": [2.35], "H11–Ru(s)": [1.78]}, "own_bonds_Å": {"C1–C2": 1.45, "C2–C3": 1.42, "C2–C6": 1.49, "C6–C7": 1.44, "C6–C8": 1.44}, "bader_charge_e": -0.96, "bader_charges_e": {"C1": -0.49, "C2": -0.04, "C3": -0.12, "C6": -0.05, "C7": -0.43, "C8": -0.09}, "work_function_eV": {"the_layer_alone": 5.46, "with_it": 4.75}, "wavenumbers_cm-1": "814i 158 218 277 289 325 364 409 489 518 536 574 617 663 676 723 787 888 932 990 1006 1075 1169 1243 1303 1324 1412 1438 1457 3003 3028 3096 3114", "to_the_nearest_spectators_Å": ["H11–O(l) 2.48", "C7–O(l) 2.94", "C3–O(l) 3.80"], "structure_Å": "C1 0.00 0.00 1.25; C2 0.62 -1.01 2.08; C3 2.01 -0.90 2.34; H4 2.42 0.08 2.59; H5 2.56 -1.75 2.76; C6 -0.18 -2.27 2.10; C7 -1.37 -2.18 1.30; C8 0.27 -3.58 2.48; H9 -0.51 -4.23 2.91; H10 1.27 -3.70 2.91; H11 0.34 -4.54 1.35; Ru(s) -1.32 -0.78 -0.06; Ru(s) 1.58 -0.88 0.11; Ru(s) 0.12 1.51 0.00; Ru(s) 0.15 -3.22 0.16; Ru(s) -2.59 -3.16 0.08; O(l) 2.80 -4.79 1.17; O(l) -2.51 -4.89 1.22; O(l) 5.53 -0.07 1.17"}}, "run_times": ["a search for a fragment's layers with the learned potential PET-MAD (82 atoms): 707 s on 16 vCPUs (AMD EPYC).", "anneals by molecular dynamics, and relaxations with a learned potential, and not DFT (68 atoms): 100 s on one shared H100.", "relaxations with a learned potential, and not DFT (68 atoms): 1 s on one shared H100.", "rev-vdW-DF2 relaxation of a slab in our DFT code, 5 runs (68 atoms): 27 to 51 s each on 16 vCPUs (AMD EPYC).", "rev-vdW-DF2 single point on a slab in our DFT code, with a search for lower electronic states, 4 runs (68 to 79 atoms): 25 to 327 s each on 16 vCPUs (AMD EPYC, Intel Xeon).", "a search for a fragment's poses with the learned potential PET-MAD (75 atoms): 409 s on 16 vCPUs (AMD EPYC).", "a search for a step's saddles with the learned potential PET-MAD, 2 runs (75 to 79 atoms): 583 to 1,006 s each on 16 vCPUs (AMD EPYC).", "a search for a fragment's poses among spectators with the learned potential PET-MAD (79 atoms): 347 s on 16 vCPUs (Intel Xeon).", "rev-vdW-DF2 search for a saddle and its ends in our DFT code, with the learned potential PET-MAD choosing the steps (79 atoms): 885 s on 16 vCPUs (AMD EPYC).", "r²SCAN+rVV10 single point on a slab in our DFT code, with a search for lower electronic states, 2 runs (68 to 79 atoms): 233 to 237 s each on 16 vCPUs (AMD EPYC, Intel Xeon).", "optB88-vdW single point on a slab in our DFT code, with a search for lower electronic states, 2 runs (68 to 79 atoms): 59 to 125 s each on 16 vCPUs (AMD EPYC, Intel Xeon).", "RPBE single point on a slab in our DFT code, with a search for lower electronic states, 2 runs (68 to 79 atoms): 45 to 50 s each on 16 vCPUs (AMD EPYC, Intel Xeon).", "rev-vdW-DF2 force constants of an adsorbate by finite differences in our DFT code, 2 runs (79 atoms): 1,155 to 1,332 s each on 16 vCPUs (Intel Xeon)."]}